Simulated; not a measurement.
{"formula": "Ba2Ga5Sn3", "space_group": "P-4m2", "property": "Bader charges", "method": {"name": "r²SCAN, with Bader's analysis of the density", "program": "our DFT code", "known_error": "In our tests on over 100 crystals, our DFT code's and VASP's mean charges of an element differed by 0.01 e in the median, and by about 0.3 e at most, in perchlorates, where our DFT code's match a calculation with all the electrons."}, "notes": ["Sites are numbered by element in the order of the structure's list, and are given only where an element's atoms differ by 0.05 e or more.", "A Bader charge is not an oxidation state: in a salt it's usually smaller, and in an alloy it also counts how the atoms share the space.", "Our own script averages the atoms' charges, and gives any maximum of the density on a bond between two like atoms of a non-metal or metalloid to those atoms.", "Electrons between the atoms, as in an electride, count as an atom's unless the density has a maximum there.", "The values leave out spin–orbit coupling.", "The remaining notes are on the crystal's structure and ground state.", "r²SCAN puts grey tin, the reference for Sn, about 0.1 eV per atom too far below white tin, the metal (against the real difference in Mehl et al., arXiv:2010.07168). So a metal's formation energy can be about 0.1 eV too high for each Sn atom, as our fit to measured intermetallics also finds, with a wide scatter. That changes its energy above the hull only where elemental Sn is a competing phase."], "caution": "The crystal's structure or ground state is in some doubt; see the notes after the results.", "values": {"mean_charges_e": {"Ba": 1.27, "Ga": -0.3, "Sn": -0.35}, "charges_of_unlike_sites_e": {"Ga1": -0.33, "Ga2": -0.33, "Ga3": -0.2, "Ga4": -0.31, "Sn1": -0.26, "Sn2": -0.4}, "mean_basin_volumes_Å3": {"Ba": 28.2, "Ga": 23.6, "Sn": 30.1}}, "structure": {"cell": {"a": 4.986, "c": 10.643}, "sites": [["Ba", "2g", 0, 0.5, 0.2331], ["Ga", "1a", 0, 0, 0], ["Ga", "1b", 0.5, 0.5, 0], ["Ga", "1c", 0.5, 0.5, 0.5], ["Ga", "2g", 0, 0.5, 0.8954], ["Sn", "1d", 0, 0, 0.5], ["Sn", "2g", 0, 0.5, 0.6374]], "relaxed_in": "r²SCAN", "starting_structure": "a calculated one from the Alexandria database"}, "ground_state": {"method": "r²SCAN", "program": "our DFT code", "energy_above_hull_meV_per_atom": 77, "magnetic_order": "none"}, "notes_on_the_results": {"notes": ["The remaining notes are on the crystal's structure and ground state.", "Another structure of this formula, one from Alexandria in space group C2/c, lies 53 meV per atom below the crystal."]}, "run_times": {"this_property": ["Our DFT code, r²SCAN single point with Bader charges (10 atoms, 384 k-points): 59 s on 4 vCPUs (Intel Xeon)."]}}